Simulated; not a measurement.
{"formula": "InCrSnF6", "space_group": "P3m1", "property": "refractive index and optical absorption", "method": {"name": "r²SCAN+U+rVV10 by independent particles, moved to HSE06's gap, without excitons, local fields, phonons or spin–orbit coupling", "program": "dft", "known_error": "We have no test on magnets, and in our tests on 54 other crystals with direct gaps over 1.2 eV, it missed the refractive index measured below the gap by 3% on average."}, "notes": ["In a magnet one shift for all transitions is crude, and those within an ion's own shell, which colour many such crystals, are missing. Local fields would lower the index and the absorption most for light polarised perpendicular to its layers. In our tests on four layered semiconductors, that index less the one within the layers was 0.2 to 0.6 too high, so a large birefringence may be half the real one, and a small one many times too small or of the wrong sign.", "The onsets share the error of HSE06's gap. In our tests on 44 magnetic insulators of 3d metals, HSE06 missed the measured gap, mostly an edge of absorption, by 0.7 eV on average, and was usually too wide.", "The remaining notes are on the crystal's structure and ground state.", "In our tests on five chlorides and bromides, the gap in r²SCAN with a U was up to 1.5 eV too narrow. We have tested no fluoride, whose gap may be several eV too narrow.", "r²SCAN+U+rVV10 can choose the wrong magnetic order, or give one to a crystal that really has none."], "caution": "The crystal's structure or ground state is in some doubt; see the notes after the results.", "values": {"refractive_index_at_long_wavelengths": 1.86, "electronic_permittivity": 3.47, "refractive_index_at_589_nm": 1.93, "refractive_index_at_589_nm_by_polarisation": {"across c": 1.95, "along c": 1.91}, "birefringence_at_long_wavelengths": 0.037, "birefringence_at_589_nm": 0.034, "abbe_number": 15, "onset_of_direct_absorption_at_1_per_μm_eV": 3.51, "onset_above_band_gap_eV": 0.01, "onset_of_direct_absorption_at_10_per_μm_eV": 3.67, "direct_absorption_at_589_nm_per_μm": 0, "efficiency_of_an_ideal_solar_cell_0.5_μm_thick_by_direct_absorption_percent": 1.2}, "structure": {"cell": {"a": 5.739, "c": 4.878}, "sites": [["In", "1a", 0, 0, 0], ["Cr", "1b", "1/3", "2/3", 0.4353], ["Sn", "1c", "2/3", "1/3", 0.5207], ["F", "3d", 0.1749, 0.8251, 0.6472], ["F", "3d", 0.5016, 0.4984, 0.2263]], "relaxed_in": "r²SCAN+U+rVV10 (U = 1 eV on Cr)", "starting_structure": "a calculated one from the Alexandria database"}, "ground_state": {"method": "r²SCAN+U+rVV10", "program": "dft", "energy_above_hull_meV_per_atom": 69, "magnetic_order": "ferromagnetic", "kind_of_order_is_decided_in_this_method": false}, "notes_on_the_results": {"notes": ["Every transition is moved up by 0.84 eV, which makes the least direct gap 3.50 eV, as in HSE06. That is also its band gap.", "The transition across r²SCAN+U+rVV10's least direct gap, at H, is weak: its Kane energy 2|p|²/m is 0.82 eV, as a mean over polarisations (1.2 across c and 0.00 along c). The first transition at that point whose mean Kane energy is 1 eV or more lies 0.96 eV higher.", "Some polarisation reaches 1 per μm at 3.50 eV, and at 3.59 eV all of them do, a spread of 0.09 eV. By axis, it is first reached at 3.50 eV across c and 3.59 eV along c.", "Up to 11 eV, the mean ε₂, smoothed, has peaks of 2.9 at 4.0 eV, 3.0 at 6.0 eV, 4.5 at 7.5 eV and 3.5 at 9.2 eV.", "The remaining notes are on the crystal's structure and ground state.", "The crystal's relaxation began in space group P3 with 9 atoms in the primitive cell, and ended within 0.03 Å of the higher symmetry of space group P3m1.", "The magnetic order is undecided, since the lowest states are too close to rank with confidence.", "The gap depends on the order: in r²SCAN+U+rVV10 and on the same k-points, another state, with opposed spins and no net moment, has a gap that is 0.14 eV wider."]}, "run_times": {"this_property": ["HSE06 single point with band energies (9 atoms, 80 k-points, bands at 3 k-points, spin-polarised): 47 s on 16 vCPUs (AMD EPYC).", "r²SCAN+U+rVV10 single point with independent-particle optics, 2 runs (9 atoms, 392 k-points, spin-polarised): 28 s (1 k-point for the optics, 21 empty bands) and 3.0 min (35 empty bands) on 16 vCPUs (AMD EPYC).", "Together these used 69 vCPU-minutes."]}}